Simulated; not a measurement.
{"title": "A matched pair for the selective deposition of ZrO₂: ZrCp(NMe₂)₃, with SiMe₃(NMe₂) as the inhibitor, on W(110) and on HfO₂", "precursor": "ZrCp(NMe₂)₃ [(cyclopentadienyl)tris(dimethylamido)zirconium]", "inhibitor": "SiMe₃(NMe₂) [(dimethylamino)trimethylsilane]", "co-reactant": "H₂O [water]", "series": ["Selective deposition: each precursor, after SiMe₃(NMe₂) [(dimethylamino)trimethylsilane], on two surfaces. The first is bare W(110), and the second is amorphous HfO₂ with 6.7 OH per nm²"], "method": "Plane-wave PAW DFT, on periodic slabs. Learned potentials quenched any glass and proposed the poses and paths, and r²SCAN+rVV10 refined the lowest, so it gives the structures, bond lengths and charges. The other functionals' energies are single points on those structures, with hybrids only where the slab has a gap. A lower pose or path may exist, and only a few sorts of first reaction were searched. On a layer those were up to three sorts at what is left of the surface, and one attack on the inhibitor.", "known_errors": "Such calculations failed our test of whether they predict a measured selectivity. A kinetic rule, which we fixed beforehand, turned their energies into a call of growth on one surface, on the other, or with no selectivity. It was right for 22 of 50 published cases (44%), where always saying “no selectivity” is right for 25. Of the 25 selective cases it got 6 and had 3 backwards, and it called 9 of the other 25 selective. Where all the functionals agreed it was right for 19 of 38. On 24 further cases it got 11, as does that same guess. This tests the slabs, the energies and that rule together, and says nothing of any one energy's accuracy. The simpler comparisons of rates that are given here weren't tested themselves, and neither they nor the methods' agreement should be read as a forecast of whether or where a film grows. Each surface is one small, ideal patch, which is taken to stay as it is. A rate is that of the most reactive site that was found, however scarce, so a face with few such sites can seem as reactive as one with many. Steps, grain boundaries, dirt, later reactions, the precursor's decomposition in the gas and the growth of nuclei are left out, so a ratio of first steps' rates isn't a film's selectivity. This method's transition states missed our check against measurements: r²SCAN+rVV10 put 18 of 19, mostly of small molecules on silicon and metals, lower against the gas than experiments do, and was off by 0.38 eV on average (76% of their mean size, or 3.7 decades in a rate at 250 °C), and rev-vdW-DF2 by 0.30 eV (59%). A second check judged r²SCAN+rVV10's mean errors by pass marks that we fixed beforehand. Its measurements are mostly of small molecules, and its desorptions mostly of weakly bound ones, near 200 K. The 55 free-energy barriers to desorption from metals were 22% off, mostly too high, which passes, but is no better than guessing one value for all (rev-vdW-DF2 was 30% off, mostly too low, and misses). Without Au and Ag r²SCAN+rVV10's error is 32%, which would miss. The 31 on bare oxides and graphite were 18% off, which passes (rev-vdW-DF2 was 29% off, and misses). The 20 prefactors of desorption were 1.5 decades off, mostly too high, which only just passes, but is no better than guessing one value for all. The 16 free-energy barriers to a first reaction on metals were 26% off, mostly too low, which misses (rev-vdW-DF2 was 26% off, mostly too low, and misses). The 14 free-energy barriers to a layer's decomposition on metals were 51% off, mostly too high, which misses, and is no better than guessing one value for all (rev-vdW-DF2 was 50% off, and misses). The worst was four times too high, in a perfect layer that left its fragments no free site, and 3 more layers gave no value. The 10 chances that a precursor reacts at a collision were 4.2 decades off, too high in 8, which misses, and is no better than guessing one value for all (rev-vdW-DF2 was 4.0 decades off, too high in 8, and misses). About half of those references are our estimates from the dose that saturates a face, whereas the calculation is for its best site. The 12 chances that H₂ or CH₄ reacts at a collision with a metal were 1.6 decades off, too high in 12, which passes (rev-vdW-DF2 was 1.0 decades off, too high in 10, and passes). The 43 full layers' densities were 27% off, which misses. On metals the outcome was right for 42 of 43 molecules that react on heating, and 18 of 27 that leave whole, which misses. Another 5 of its slowest cases hadn't ended. No rate was checked for a precursor of Mo, Ru or Hf, on a native oxide, or for any precursor on a layer.", "definitions": "Energies are electronic ones, in eV, with no zero-point term. A binding energy, a top and a reaction energy count from the surface and the molecule apart, and are negative where they lie lower. A reaction's top is its highest saddle, or what stands in for one, and its products may lie higher still. Its barrier is that top above the whole molecule's bound state, as it's given. No barrier was searched between that state and the gas or a path's start, so the desorption barrier is taken as the binding's size. A reaction's values are those of the site where its path was followed, and its product may lie lower at another. A table of the fastest reaction's rates takes each method's own fastest at each temperature. But on a layer each reaction's way in from the gas was followed too, and gives the top where it's the harder step. A layer's loss counts from the intact layer, with any co-reactant apart. It's that of one of the better-held molecules, so a weaker one may go sooner, and the last ones later. A method that has no value for it is given r²SCAN+rVV10's in the fates. Those and the uptakes are a freshly dosed layer's, before any co-reactant. A star marks what is bound to the surface, and ·H a molecule or ligand that has taken up a hydrogen.", "rates": {"about": "Rates are by transition-state theory, from each named method's energies on r²SCAN+rVV10's structures, with a value for each temperature. The spread is the range of the methods' logarithms. rev-vdW-DF2 and optB88-vdW are close kin, so their agreement shows little. Gases are ideal, with their translation, rigid rotation, symmetry number and spin. Calculated vibrations are r²SCAN+rVV10's harmonic ones, of the whole molecule and of the surface's light atoms that it engages. A small imaginary one counts as real, and any under 50 cm⁻¹ is raised to that. Estimated vibrations come from a rule of ours, which turns a gas's rigid motions into soft vibrations and is fitted to calculated ones, so their prefactors are only typical ones. On 919 calculated states, most of them outside that fit, it misses the free energy's thermal part by 12% on average (about 13-fold in a rate at 280 °C), and by far more with bulky ligands, so it's shifted to match a like calculated state where there is one. For a bulky precursor that is bonded or reacting on an insulator's layer, that shift instead comes from fits of ours to how tightly its structure is held, made on about 4,000 calculated states. With each face left out in turn, they miss those states' thermal part by 5% on average (about threefold in a rate at 250 °C). They're less sure in the most crowded states, and at a top that is no saddle. On a conductor's layer the same fits are used, and are less sure, since they were made on insulators. They're corrected there by half of their mean miss on the clean face, for that precursor or else for others. Every site is taken to cover 0.2 nm², to match the calculated one, to ignore its neighbours and to trap each molecule that strikes it while it's empty. Desorption follows from that by detailed balance. “At once” marks a constant over kT/h, about 10¹³ s⁻¹, where this theory fails and no spread is given. A reaction's rate is how fast an unreacted site is converted for good, if that were its only reaction. A product can fall back until its by-product leaves, or until a further step uses it up, which is assumed to take a second. Only the time that a site spends unreacted is counted, so a rate can exceed that step's. A layer's group that leaves as a molecule counts as lost only once it's in the gas. An H atom that splits off an arriving molecule on a metal is assumed not to return. The rate includes the wait for a molecule, so it can't exceed the collisions, and methods that all reach that limit may still differ on the barrier. Tunnelling, other conformers and a weakly bound molecule's free gliding are left out, so the spread isn't the whole error. These are single steps on an ideal face, and not rates of growth.", "celsius": [150, 250, 350], "pressures_Pa": {"precursor": 10, "inhibitor": 100, "co-reactant": 100}}, "surfaces": {"W(110)": {"is": "bare W(110)", "work_function_eV": {"r²SCAN+rVV10": 4.99}}, "HfO₂": {"is": "amorphous HfO₂ with 6.7 OH per nm²", "note": "This is one patch of 1.2 nm² of one glass, whose sites differ from each other and from other patches'.", "slab's_band_edges_from_the_vacuum_eV": {"r²SCAN+rVV10": {"highest_filled": -5.69, "lowest_empty": -1.4}, "HSE06-D3(BJ)": {"highest_filled": -6.39, "lowest_empty": -1.07}}}}, "precursor_on_the_clean_surfaces": {"W(110)": {"cell": "1.13 nm², 64 atoms before the gas, 3×3 k-points and 510 eV", "doubts": ["Some of these results are doubtful; see the notes after them."], "whole_molecule": {"held_by": "8 bonds between its C and the face's W, 3 bonds between its Zr and the face's W and 2 bonds between its N and the face's W", "shortest_distances_Å": {"its C to the face's W": 2.13, "its Zr to the face's W": 2.98, "its N to the face's W": 2.3}, "its_most_stretched_bond": "Zr–C, by 87%", "bader_charge_of_the_bound_molecule_e": -1.33, "binding_energy_eV": {"r²SCAN+rVV10": -4.31, "rev-vdW-DF2": -3.67, "optB88-vdW": -3.39, "spread": "0.92 eV (21%)"}, "vibrations": "calculated", "desorption": {"log10_prefactor_per_second_at_250_C": 21.9, "log10_rate_constant_per_second": {"r²SCAN+rVV10": [-30.4, -20.4, -13.6], "rev-vdW-DF2": [-22.8, -14.2, -8.4], "optB88-vdW": [-19.4, -11.5, -6.2], "spread": [11.0, 8.9, 7.4]}}}, "fastest_reaction_by_r²SCAN+rVV10_at_250_C": {"equation": "ZrCp(NMe₂)₃ → C₁₁H₂₂N₃Zr* + H*, by C–H scission", "doubts": ["Some of these results are doubtful; see the notes after them."], "sort": "scission of one of its C–H bonds", "lengths_at_its_top_Å": {"C–H, parting": 1.46}, "bader_charge_of_the_gas's_atoms_at_its_end_e": -1.33, "reaction_energy_eV": {"r²SCAN+rVV10": -4.64, "rev-vdW-DF2": -3.97, "optB88-vdW": -3.82, "spread": "0.82 eV (18%)"}, "vibrations": "calculated", "log10_prefactor_per_second_at_250_C": 10.9, "notes_on_the_results": {"doubts": ["By r²SCAN+rVV10 at 250 °C its H could return within a second, so its rate holds only if that H is carried off.", "On its path the molecule comes near its periodic image, so the values include that contact."]}}, "other_reactions": [{"equation": "ZrCp(NMe₂)₃ → Zr(C₅H₅)(NMe₂)₂* + NMe₂*", "doubts": ["Some of these results are doubtful; see the notes after them."], "r²SCAN+rVV10": {"reaction_energy_eV": -4.48}, "notes_on_the_results": {"doubts": ["At 250 °C its product mostly falls back.", "On its path the molecule comes near its periodic image, so the values include that contact.", "Its reaction energy is that of a lower form of the product, to which no way was calculated."]}}], "notes_on_the_results": {"doubts": ["The bound molecule comes within 2.4 Å of its periodic image, so its energy includes that contact.", "The bound molecule has a bond far longer than in the gas (Zr–C, by 87%), so it's only loosely called whole. Its binding, and the barriers that count from it, are those of a molecule that has already opened or partly come apart."]}}, "HfO₂": {"cell": "1.19 nm², 105 atoms before the gas, 1×1 k-points and 540 eV", "doubts": ["Some of these results are doubtful; see the notes after them."], "whole_molecule": {"held_by": "1 bond between its Zr and the face's O and 1 bond between its N and the face's Hf", "shortest_distances_Å": {"its Zr to the face's O": 2.15, "its N to the face's Hf": 2.33}, "its_most_stretched_bond": "Zr–N, by 14%", "bader_charge_of_the_bound_molecule_e": 0.03, "binding_energy_eV": {"r²SCAN+rVV10": -1.78, "rev-vdW-DF2": -1.45, "optB88-vdW": -1.75, "HSE06-D3(BJ)": -1.75, "ωB97M-V": -1.88, "spread": "0.43 eV (24%)"}, "vibrations": "calculated", "desorption": {"log10_prefactor_per_second_at_250_C": 22.4, "log10_rate_constant_per_second": {"r²SCAN+rVV10": [2.6, 6.4, 9.0], "rev-vdW-DF2": [6.6, 9.6, 11.6], "optB88-vdW": [2.9, 6.6, 9.2], "HSE06-D3(BJ)": [2.9, 6.6, 9.2], "ωB97M-V": [1.3, 5.4, 8.1], "spread": [5.3, 4.2, 3.5]}}}, "fastest_reaction_by_r²SCAN+rVV10_at_250_C": {"equation": "O–H* + ZrCp(NMe₂)₃ → O–Zr(C₅H₅)(NMe₂)₂* + HNMe₂", "doubts": ["Some of these results are doubtful; see the notes after them."], "sort": "exchange of its NMe₂ with the face's O–H", "reaction_energy_with_the_by_product_in_the_gas_eV": {"r²SCAN+rVV10": -1.15, "rev-vdW-DF2": -0.89, "optB88-vdW": -1.12, "HSE06-D3(BJ)": -1.24, "ωB97M-V": -1.19, "spread": "0.35 eV (30%)"}, "the_same_with_the_product_settled_to_a_lower_form_which_the_rates_do_not_use_eV": {"r²SCAN+rVV10": -2.0, "rev-vdW-DF2": -1.61, "optB88-vdW": -1.89, "HSE06-D3(BJ)": -2.1, "ωB97M-V": -2.15, "spread": "0.54 eV (27%)"}, "vibrations": "calculated", "notes_on_the_results": {"doubts": ["No barrier was found on the path to its product, so its rate is an upper limit."]}}, "other_reactions": [{"equation": "ZrCp(NMe₂)₃ → Zr(C₅H₅)(NMe₂)₂* + NMe₂*", "doubts": ["Some of these results are doubtful; see the notes after them."], "r²SCAN+rVV10": {"reaction_energy_eV": -0.51}, "notes_on_the_results": {"doubts": ["At 250 °C its product mostly falls back.", "Another proposed path, which might be lower, came to nothing in DFT.", "Its saddle is very loose, or another motion's."]}}], "notes_on_the_results": {"doubts": ["The face has rearranged under the bound molecule, in that 1 of its Hf–O bonds parted. The binding includes that, and no barrier to it was searched for."]}}}, "inhibitor_on_the_clean_surfaces": {"W(110)": {"cell": "1.13 nm², 64 atoms before the gas, 3×3 k-points and 510 eV", "whole_molecule": {"held_by": "1 bond between its N and the face's W", "shortest_distances_Å": {"its N to the face's W": 2.41}, "its_most_stretched_bond": "Si–N, by 6%", "bader_charge_of_the_bound_molecule_e": -0.08, "binding_energy_eV": {"r²SCAN+rVV10": -1.38, "rev-vdW-DF2": -1.11, "optB88-vdW": -1.14, "spread": "0.27 eV (20%)"}, "vibrations": "calculated", "desorption": {"log10_prefactor_per_second_at_250_C": 19.1, "log10_rate_constant_per_second": {"r²SCAN+rVV10": [3.1, 6.2, 8.3], "rev-vdW-DF2": [6.4, 8.8, 10.5], "optB88-vdW": [6.1, 8.6, 10.2], "spread": [3.3, 2.6, 2.2]}}}, "fastest_reaction_by_r²SCAN+rVV10_at_250_C": {"equation": "SiMe₃(NMe₂) → C₅H₁₄NSi* + H*, by C–H scission", "doubts": ["Some of these results are doubtful; see the notes after them."], "sort": "scission of one of its C–H bonds", "lengths_at_its_top_Å": {"C–H, parting": 1.39}, "bader_charge_of_the_gas's_atoms_at_its_end_e": -1.13, "barrier_eV": {"r²SCAN+rVV10": 0.32, "rev-vdW-DF2": 0.34, "optB88-vdW": 0.43, "spread": "0.11 eV (34%)"}, "top_eV": {"r²SCAN+rVV10": -1.06, "rev-vdW-DF2": -0.76, "optB88-vdW": -0.7, "spread": "0.36 eV (34%)"}, "reaction_energy_eV": {"r²SCAN+rVV10": -2.61, "rev-vdW-DF2": -2.16, "optB88-vdW": -2.03, "spread": "0.58 eV (22%)"}, "vibrations": "calculated", "log10_prefactor_per_second_at_250_C": 12.1, "notes_on_the_results": {"doubts": ["Its reaction energy is that of a lower form of the product, to which no way was calculated."]}}, "log10_rate_of_the_fastest_reaction_per_site_per_second": {"r²SCAN+rVV10": [5.4, 5.3, 5.3], "rev-vdW-DF2": [5.4, 5.3, 4.8], "optB88-vdW": [5.4, 5.2, 4.4], "spread": [0.0, 0.1, 0.9]}, "other_reactions": [{"equation": "SiMe₃(NMe₂) → SiMe₃* + NMe₂*", "doubts": ["Some of these results are doubtful; see the notes after them."], "r²SCAN+rVV10": {"reaction_energy_eV": -2.57}, "notes_on_the_results": {"doubts": ["No path was found.", "On its path the molecule comes near its periodic image, so the values include that contact."]}}]}, "HfO₂": {"cell": "1.19 nm², 105 atoms before the gas, 1×1 k-points and 540 eV", "whole_molecule": {"held_by": "1 bond between its N and the face's Hf", "shortest_distances_Å": {"its N to the face's Hf": 2.73}, "its_most_stretched_bond": "Si–N, by 4%", "bader_charge_of_the_bound_molecule_e": 0.02, "binding_energy_eV": {"r²SCAN+rVV10": -1.17, "rev-vdW-DF2": -0.89, "optB88-vdW": -1.18, "HSE06-D3(BJ)": -1.27, "ωB97M-V": -1.31, "spread": "0.42 eV (36%)"}, "vibrations": "calculated", "desorption": {"log10_prefactor_per_second_at_250_C": 19.3, "log10_rate_constant_per_second": {"r²SCAN+rVV10": [6.9, 9.3, 10.9], "rev-vdW-DF2": [10.4, 12.1, "at once"], "optB88-vdW": [6.9, 9.3, 10.9], "HSE06-D3(BJ)": [5.8, 8.4, 10.1], "ωB97M-V": [5.3, 8.0, 9.8], "spread": [5.1, 4.1, null]}}}, "fastest_reaction_by_r²SCAN+rVV10_at_250_C": {"equation": "O–H* + SiMe₃(NMe₂) → O–SiMe₃* + HNMe₂", "sort": "exchange of its NMe₂ with the face's O–H", "lengths_at_its_top_Å": {"O–H, parting": 1.67, "H–N, forming": 1.04, "Si–O, forming": 1.85}, "barrier_eV": {"r²SCAN+rVV10": 0.76, "rev-vdW-DF2": 0.59, "optB88-vdW": 0.73, "HSE06-D3(BJ)": 0.84, "ωB97M-V": 0.98, "spread": "0.39 eV (51%)"}, "top_eV": {"r²SCAN+rVV10": -0.41, "rev-vdW-DF2": -0.29, "optB88-vdW": -0.45, "HSE06-D3(BJ)": -0.43, "ωB97M-V": -0.33, "spread": "0.16 eV (39%)"}, "reaction_energy_with_the_by_product_in_the_gas_eV": {"r²SCAN+rVV10": -0.96, "rev-vdW-DF2": -0.85, "optB88-vdW": -0.94, "HSE06-D3(BJ)": -1.02, "ωB97M-V": -0.95, "spread": "0.17 eV (18%)"}, "desorption_barrier_of_the_by_product_eV": {"r²SCAN+rVV10": 0.95, "rev-vdW-DF2": 0.84, "optB88-vdW": 1.01, "HSE06-D3(BJ)": 0.97, "ωB97M-V": 0.93, "spread": "0.17 eV (18%)"}, "vibrations": "calculated", "log10_prefactor_per_second_at_250_C": 11.8}, "log10_rate_of_the_fastest_reaction_per_site_per_second": {"r²SCAN+rVV10": [1.0, 0.4, -0.1], "rev-vdW-DF2": [-0.4, -0.8, -1.0], "optB88-vdW": [0.7, 0.2], "HSE06-D3(BJ)": [1.0, 0.5, 0.0], "ωB97M-V": [-0.3, -0.4, -0.8]}, "other_reactions": [{"equation": "SiMe₃(NMe₂) → SiMe₃* + NMe₂*, with further changes of bonds", "doubts": ["Some of these results are doubtful; see the notes after them."], "r²SCAN+rVV10": {"reaction_energy_eV": -1.41}, "notes_on_the_results": {"doubts": ["Bonds other than its own changed too, and the energies include that.", "Its reaction energy is that of a lower form of the product, to which no way was calculated."]}}]}}, "inhibitor_layers": {"W(110)": {"form": "a layer of SiC₅H₁₄N from SiMe₃(NMe₂), held by C–W and N–W bonds (SiMe₃(NMe₂) → SiC₅H₁₄N* + ½ H₂)", "molecules_in_the_cell": 3, "molecules_per_nm2": 2.0, "height_Å": 5.4, "bonds_to_the_face": {"Si–W": {"for_each_molecule": 0.3, "mean_Å": 3.18}, "C–W": {"for_each_molecule": 2.3, "mean_Å": 2.36}, "N–W": {"for_each_molecule": 1.0, "mean_Å": 2.4}}, "share_of_the_face_hidden_from_above": 0.84, "widest_opening_from_above_Å": 1.4, "widest_opening_with_one_missing_Å": 7.0, "energy_of_adding_the_first_eV": {"r²SCAN+rVV10": -1.63, "rev-vdW-DF2": -1.39, "optB88-vdW": -1.34, "spread": "0.29 eV (18%)"}, "loss_by_heat": {"equation": "C₅H₁₄NSi* → CH₂* + C₄H₁₂NSi*", "doubts": ["Only the scission of one of each molecule's Si–C bonds was searched. Its other bonds may part far sooner.", "Some of these results are doubtful; see the notes after them."], "top_eV": {"r²SCAN+rVV10": 0.15, "rev-vdW-DF2": 0.16, "optB88-vdW": 0.23, "spread": "0.08 eV (53%)"}, "reaction_energy_eV": {"r²SCAN+rVV10": -0.3, "rev-vdW-DF2": -0.24, "optB88-vdW": -0.12, "spread": "0.18 eV (60%)"}, "vibrations": "calculated and estimated", "log10_rate_of_crossing_its_top_per_molecule_per_second": {"r²SCAN+rVV10": [10.7, 11.0, 11.3], "rev-vdW-DF2": [10.5, 10.9, 11.1], "optB88-vdW": [9.7, 10.2, 10.6], "spread": [1.0, 0.8, 0.7]}, "notes_on_the_results": {"doubts": ["By r²SCAN+rVV10 at 250 °C its product mostly falls back, so its rate of crossing is an upper limit on its decomposing by this path.", "In C₅H₁₄NSi* → CH₂* + C₄H₁₂NSi* nothing was followed to the gas. Its products lie where the path ended, which may be far above their lowest places. So the molecule may decompose nearly as fast as it crosses that top."]}}, "loss_by_H₂O": {"equation": "C₅H₁₄NSi* + H₂O → SiMe₃(NMe₂) + OH*", "doubts": ["Some of these results are doubtful; see the notes after them."], "top_eV": {"r²SCAN+rVV10": 0.29, "rev-vdW-DF2": 0.3, "optB88-vdW": 0.22, "spread": "0.08 eV (28%)"}, "reaction_energy_with_the_by_product_in_the_gas_eV": {"r²SCAN+rVV10": 0.43, "rev-vdW-DF2": 0.32, "optB88-vdW": 0.3, "spread": "0.13 eV (30%)"}, "the_same_with_the_product_settled_to_a_lower_form_which_the_rates_do_not_use_eV": {"r²SCAN+rVV10": 0.1, "rev-vdW-DF2": 0.02, "optB88-vdW": 0.02, "spread": "0.08 eV (80%)"}, "vibrations": "calculated", "log10_rate_per_molecule_per_second": {"r²SCAN+rVV10": [-1.4, -0.8, -0.4], "rev-vdW-DF2": [-1.6, -1.0, -0.5], "optB88-vdW": [-0.6, -0.1, 0.2], "spread": [1.0, 0.9, 0.7]}, "notes_on_the_results": {"doubts": ["The layer is crowded, in that its weakest molecule gains 0.3 eV less than a lone one in r²SCAN+rVV10. Any one molecule's loss can relieve that, so a fast loss may only thin the layer."]}}}, "HfO₂": {"height_Å": 3.5, "bonds_to_the_face": {"Si–O": {"for_each_molecule": 1.0, "mean_Å": 1.66}}, "share_of_the_face_hidden_from_above": 0.76, "widest_opening_from_above_Å": 3.5, "widest_opening_with_one_missing_Å": 5.1, "face's_protons_left_in_the_cell": {"O–H": 5}, "energy_of_adding_the_first_eV": {"r²SCAN+rVV10": -1.02, "rev-vdW-DF2": -0.89, "optB88-vdW": -1.01, "HSE06-D3(BJ)": -1.08, "ωB97M-V": -1.03, "spread": "0.19 eV (19%)"}, "loss_by_heat": {"equation": "C₃H₉OSi* + H* → C₃H₁₀OSi", "top_eV": {"r²SCAN+rVV10": 0.8, "rev-vdW-DF2": 0.73, "optB88-vdW": 0.74, "HSE06-D3(BJ)": 0.8, "ωB97M-V": 0.88, "spread": "0.15 eV (19%)"}, "note": "In r²SCAN+rVV10 its top is crossed far faster than this, and the rate is set by the escape of what leaves.", "reaction_energy_with_the_by_product_adsorbed_eV": {"rev-vdW-DF2": 0.72, "optB88-vdW": 0.72, "HSE06-D3(BJ)": 0.78, "ωB97M-V": 0.82}, "reaction_energy_with_the_by_product_in_the_gas_eV": {"r²SCAN+rVV10": 2.28, "rev-vdW-DF2": 2.02, "optB88-vdW": 2.25, "HSE06-D3(BJ)": 2.31, "ωB97M-V": 2.36, "spread": "0.34 eV (15%)"}, "vibrations": "calculated", "log10_rate_per_molecule_per_second": {"r²SCAN+rVV10": [-7.8, -2.8, 0.5], "rev-vdW-DF2": [-4.7, -0.3, 2.6], "optB88-vdW": [-7.4, 0.8], "HSE06-D3(BJ)": [-8.2, -3.1, 0.3], "ωB97M-V": [-8.7, -3.6, -0.1]}}, "loss_by_H₂O": {"equation": "C₃H₉OSi* + H₂O → C₃H₁₀OSi + OH*", "top_eV": {"r²SCAN+rVV10": 0.07, "rev-vdW-DF2": 0.14, "optB88-vdW": 0.12, "HSE06-D3(BJ)": 0.21, "ωB97M-V": 0.15, "spread": "0.14 eV"}, "reaction_energy_with_the_by_product_in_the_gas_eV": {"r²SCAN+rVV10": 0.47, "rev-vdW-DF2": 0.45, "optB88-vdW": 0.6, "HSE06-D3(BJ)": 0.62, "ωB97M-V": 0.55, "spread": "0.17 eV (36%)"}, "vibrations": "calculated", "log10_rate_per_molecule_per_second": {"r²SCAN+rVV10": [0.6, 1.0, 1.1], "rev-vdW-DF2": [0.1, 0.3, 0.5], "optB88-vdW": [0.1, 0.5, 0.7], "HSE06-D3(BJ)": [-0.7, -0.3, 0.0], "ωB97M-V": [-0.4, 0.3, 0.5], "spread": [1.3, 1.3, 1.1]}}}}, "precursor_on_a_full_layer": {"W(110)": {"note": "These take the layer as given, though r²SCAN+rVV10 doesn't show it to stay at 150 or 250 or 350 °C.", "cell": "1.48 nm², with 147 atoms in the slab and its layer, 2×2 k-points and a cutoff of 510 eV", "whole_molecule": {"held_by": "no bond or hydrogen bond, going by distances", "shortest_distances_Å": {"its Zr to an inhibitor's H": 3.3}, "height_of_its_Zr_above_the_undisturbed_layer's_highest_heavy_atom_Å": 2.4, "bader_charge_of_the_bound_molecule_e": 0.01, "binding_energy_eV": {"r²SCAN+rVV10": -0.77, "rev-vdW-DF2": -0.67, "optB88-vdW": -0.99, "spread": "0.32 eV (42%)"}, "vibrations": "estimated", "desorption": {"log10_prefactor_per_second_at_250_C": 19.0, "log10_rate_constant_per_second": {"r²SCAN+rVV10": [11.2, 12.7, "at once"], "rev-vdW-DF2": [12.3, "at once", "at once"], "optB88-vdW": [8.5, 10.5, 11.9], "spread": [3.8, null, null]}}}, "fastest_reaction_by_r²SCAN+rVV10_at_250_C": {"equation": "ZrCp(NMe₂)₃ → C₁₁H₂₂N₃Zr* + H*, by C–H scission", "doubts": ["Some of these results are doubtful; see the notes after them."], "sort": "scission of one of its C–H bonds", "lengths_at_its_top_Å": {"C–H, parting": 1.74}, "barrier_eV": {"r²SCAN+rVV10": 1.49, "rev-vdW-DF2": 1.63, "optB88-vdW": 1.7, "spread": "0.21 eV (14%)"}, "top_eV": {"r²SCAN+rVV10": 0.72, "rev-vdW-DF2": 0.96, "optB88-vdW": 0.71, "spread": "0.25 eV (35%)"}, "reaction_energy_eV": {"r²SCAN+rVV10": 0.12, "rev-vdW-DF2": 0.31, "optB88-vdW": 0.11, "spread": "0.20 eV (167%)"}, "vibrations": "estimated", "log10_prefactor_per_second_at_250_C": 10.7, "notes_on_the_results": {"doubts": ["By r²SCAN+rVV10 at 250 °C its H could return within a second, so its rate holds only if that H is carried off.", "Its product has a ZrC₁₁H₂₂N₃ with no bond to the face or the layer. Whether that would stay wasn't calculated."]}}, "log10_rate_of_the_fastest_reaction_per_site_per_second": {"r²SCAN+rVV10": [-11.5, -10.2, -9.2], "rev-vdW-DF2": [-14.3, -12.4, -11.1], "optB88-vdW": [-11.3, -10.0, -9.1], "spread": [3.0, 2.4, 2.0]}, "other_reactions": [{"equation": "ZrCp(NMe₂)₃ → Zr(C₅H₅)(NMe₂)₂* + NMe₂*", "doubts": ["Some of these results are doubtful; see the notes after them."], "r²SCAN+rVV10": {"reaction_energy_eV": 0.57}, "notes_on_the_results": {"doubts": ["Its saddle wasn't followed down to the reactants and the products.", "Its product has a ZrC₉H₁₇N₂ with no bond to the face or the layer. Whether that would stay wasn't calculated.", "The search moved inhibitors by up to 2.6 Å across the face, and the energies include that. No barrier to those moves was calculated, so the layer may block more than this shows."]}}]}, "HfO₂": {"note": "These take the layer as given, though r²SCAN+rVV10 doesn't show it to stay at 350 °C.", "cell": "1.19 nm², with 141 atoms in the slab and its layer, 1×1 k-points and a cutoff of 540 eV", "not_searched": ["The clean face's reaction ZrCp(NMe₂)₃ → Zr(C₅H₅)(NMe₂)₂* + NMe₂* wasn't searched here."], "whole_molecule": {"held_by": "no bond or hydrogen bond, going by distances", "shortest_distances_Å": {"its H to an inhibitor's H": 2.07}, "height_of_its_Zr_above_the_undisturbed_layer's_highest_heavy_atom_Å": 1.0, "bader_charge_of_the_bound_molecule_e": 0.01, "binding_energy_eV": {"r²SCAN+rVV10": -0.78, "rev-vdW-DF2": -0.67, "optB88-vdW": -1.09, "HSE06-D3(BJ)": -0.9, "ωB97M-V": -0.92, "spread": "0.42 eV (54%)"}, "vibrations": "estimated", "desorption": {"log10_prefactor_per_second_at_250_C": 19.0, "log10_rate_constant_per_second": {"r²SCAN+rVV10": [11.0, 12.6, "at once"], "rev-vdW-DF2": [12.3, "at once", "at once"], "optB88-vdW": [7.4, 9.6, 11.1], "HSE06-D3(BJ)": [9.7, 11.5, 12.7], "ωB97M-V": [9.3, 11.2, 12.4], "spread": [4.9, null, null]}}}, "fastest_reaction_by_r²SCAN+rVV10_at_250_C": {"equation": "O–H* + ZrCp(NMe₂)₃ → O–Zr(C₅H₅)(NMe₂)₂* + HNMe₂", "doubts": ["Some of these results are doubtful; see the notes after them."], "sort": "exchange of its NMe₂ with the face's O–H", "lengths_at_its_top_Å": {"O–H, parting": 1.06, "H–N, forming": 1.51, "Zr–O, forming": 2.37}, "barrier_eV": {"r²SCAN+rVV10": 1.99, "rev-vdW-DF2": 2.05, "optB88-vdW": 1.93, "HSE06-D3(BJ)": 2.12, "ωB97M-V": 2.02, "spread": "0.19 eV (10%)"}, "top_eV": {"r²SCAN+rVV10": 1.21, "rev-vdW-DF2": 1.38, "optB88-vdW": 0.85, "HSE06-D3(BJ)": 1.22, "ωB97M-V": 1.1, "spread": "0.53 eV (44%)"}, "reaction_energy_with_the_by_product_in_the_gas_eV": {"r²SCAN+rVV10": 0.31, "rev-vdW-DF2": 0.27, "optB88-vdW": -0.13, "HSE06-D3(BJ)": 0.12, "ωB97M-V": 0.18, "spread": "0.44 eV (142%)"}, "desorption_barrier_of_the_by_product_eV": "The products lie under 0.1 eV higher apart than where the path ended, which may be a strained state.", "vibrations": "estimated", "log10_prefactor_per_second_at_250_C": 10.1, "notes_on_the_results": {"doubts": ["Its saddle wasn't followed down to the reactants and the products.", "The search drew one of the face's own O atoms 2.0 Å up, and the energies include that. No barrier to that was calculated.", "The search drew one of the face's own O atoms 2.1 Å up in the products, and the energies include that. No barrier to that was calculated.", "Other bonds changed too, or an inhibitor was pushed up, and the energies include that."]}}, "log10_rate_of_the_fastest_reaction_per_site_per_second": {"r²SCAN+rVV10": [-20.5, -17.6, -15.5], "rev-vdW-DF2": [-22.5, -19.2, -16.9], "optB88-vdW": [-16.1, -14.0, -12.6], "HSE06-D3(BJ)": [-20.6, -17.7, -15.6], "ωB97M-V": [-19.2, -16.5, -14.6], "spread": [6.4, 5.2, 4.3]}}}, "precursor_on_a_layer_with_one_molecule_missing": {"W(110)": {"note": "These take the layer as given, though r²SCAN+rVV10 doesn't show it to stay at 150 or 250 or 350 °C.", "cell": "1.48 nm², with 126 atoms in the slab and its layer, 2×2 k-points and a cutoff of 510 eV", "not_searched": ["No further reaction was searched, since in the learned potential the precursor reacts freely with the face itself."], "whole_molecule": {"held_by": "bonding of its C to the face's W", "shortest_distances_Å": {"its C to the face's W": 2.14}, "height_of_its_Zr_above_the_undisturbed_layer's_highest_heavy_atom_Å": -0.6, "bader_charge_of_the_bound_molecule_e": -1.26, "binding_energy_eV": {"r²SCAN+rVV10": -2.16, "rev-vdW-DF2": -1.78, "optB88-vdW": -1.79, "spread": "0.38 eV (18%)"}, "vibrations": "estimated", "desorption": {"log10_prefactor_per_second_at_250_C": 21.2, "log10_rate_constant_per_second": {"r²SCAN+rVV10": [-5.0, 0.0, 3.4], "rev-vdW-DF2": [-0.5, 3.7, 6.5], "optB88-vdW": [-0.6, 3.6, 6.4], "spread": [4.5, 3.7, 3.1]}}}, "fastest_reaction_by_r²SCAN+rVV10_at_250_C": {"equation": "ZrCp(NMe₂)₃ → C₁₁H₂₂N₃Zr* + H*, by C–H scission", "doubts": ["Some of these results are doubtful; see the notes after them."], "sort": "scission of one of its C–H bonds", "lengths_at_its_top_Å": {"C–H, parting": 1.38}, "barrier_eV": {"r²SCAN+rVV10": 0.3, "rev-vdW-DF2": 0.43, "optB88-vdW": 0.46, "spread": "0.16 eV (53%)"}, "reaction_energy_eV": {"r²SCAN+rVV10": -2.63, "rev-vdW-DF2": -2.03, "optB88-vdW": -2.04, "spread": "0.60 eV (23%)"}, "vibrations": "estimated", "log10_prefactor_per_second_at_250_C": 9.5, "notes_on_the_results": {"doubts": ["By r²SCAN+rVV10 at 250 °C its H could return within a second, so its rate holds only if that H is carried off.", "Its saddle wasn't followed down to the reactants and the products."]}}, "log10_rate_of_the_fastest_reaction_per_site_per_second": {"r²SCAN+rVV10": [4.2, 4.1, 4.1], "rev-vdW-DF2": [3.8, 4.1, 3.3], "optB88-vdW": [3.6, 4.0, 3.2], "spread": [0.6, 0.1, 0.9]}}, "HfO₂": {"note": "These take the layer as given, though r²SCAN+rVV10 doesn't show it to stay at 350 °C.", "cell": "1.19 nm², with 129 atoms in the slab and its layer, 1×1 k-points and a cutoff of 540 eV", "not_searched": ["The clean face's reaction ZrCp(NMe₂)₃ → Zr(C₅H₅)(NMe₂)₂* + NMe₂* wasn't searched here."], "whole_molecule": {"held_by": "no bond or hydrogen bond, going by distances", "shortest_distances_Å": {"its H to the face's Hf": 3.09}, "height_of_its_Zr_above_the_undisturbed_layer's_highest_heavy_atom_Å": 0.1, "bader_charge_of_the_bound_molecule_e": 0.01, "binding_energy_eV": {"r²SCAN+rVV10": -1.14, "rev-vdW-DF2": -0.99, "optB88-vdW": -1.44, "HSE06-D3(BJ)": -1.31, "ωB97M-V": -1.29, "spread": "0.45 eV (39%)"}, "vibrations": "estimated", "desorption": {"log10_prefactor_per_second_at_250_C": 19.0, "log10_rate_constant_per_second": {"r²SCAN+rVV10": [6.7, 9.1, 10.7], "rev-vdW-DF2": [8.6, 10.6, 11.9], "optB88-vdW": [3.2, 6.2, 8.3], "HSE06-D3(BJ)": [4.7, 7.4, 9.3], "ωB97M-V": [4.9, 7.6, 9.5], "spread": [5.4, 4.4, 3.6]}}}, "log10_rate_of_the_fastest_reaction_per_site_per_second": {"r²SCAN+rVV10": [-0.5, -2.2], "rev-vdW-DF2": [-4.8, -5.0, -5.2], "optB88-vdW": [0.0, -0.3, -1.2], "HSE06-D3(BJ)": [0.8, -0.4, -1.3], "ωB97M-V": [1.7, 0.3, -0.7]}}}, "comparison": {"about": "These are calculated steps on ideal slabs, and no forecast of whether or where a film grows, even where the methods agree. A rule that we built on such steps called 22 of 50 published cases of selective deposition rightly (44%), where always saying “no selectivity” gets 25. What follows comes from the same states as the rates above. The precursor's uptake is how often an empty site gains it for at least a second. Where the bound molecule stays that long, every collision is assumed to count, less any that a calculated saddle before that state turns back. Otherwise it's the collisions times the chance of its likeliest reaction that leaves its central atom there. It has a range where a product can fall back or carry that atom off, or where the whole molecule, if it ignored its neighbours, would fill most sites but leaves within a second, as the further step that uses that state up takes a second or no time. Where r²SCAN+rVV10 has a by-product leave within that second, its calculated exit is the further step, and gives no range. By our own criterion the inhibitor stays where a lone molecule takes the layer's form within 100 s at 100 Pa, and then can't return to the gas within a second. A form that loses an H to a metal, or an acidic one to a bare metallic nitride's N or a metal's adsorbed O (whose hop to the metal is assumed), stays instead unless it's over 0.2 eV uphill in free energy, with that H adsorbed or gone as H₂ at 0.1 Pa, and always where we lack the H's energy. The layer is then taken to be complete, unless heat removes one of its molecules, or takes one over the top of a scission on a metal (other than a β hydrogen's), within a second, which may only thin it, and the precursor then has no rate. Nor has it where a form that wouldn't last crosses such a top, or loses one of two fragments other than H, sooner than it returns to the gas. Otherwise, where no form stays the surface is taken to be clean, though a few molecules may still break there, and where only another form does, whose layer wasn't calculated, the precursor has no rate. A layer is full by our own cut-off on what a further molecule gains, and a missing molecule's site is as it was before the inhibitor came. Further bonds, cross-links and reactions of a molecule's leftover ligands are left out, and only a few sorts of loss were searched. A form that has given off a by-product is assumed not to return, though on a hydroxylated oxide it might, by taking a neighbouring OH's proton.", "the_inhibitor's_fate": {"W(110)": {"note": "These leave out a possible way of decomposing, which wasn't searched.", "r²SCAN+rVV10": ["thins or decomposes", "thins or decomposes", "thins or decomposes"], "rev-vdW-DF2": ["thins or decomposes", "thins or decomposes", "thins or decomposes"], "optB88-vdW": ["thins or decomposes", "thins or decomposes", "thins or decomposes"]}, "HfO₂": {"r²SCAN+rVV10": ["stays", "stays", "thins or decomposes"], "rev-vdW-DF2": ["stays", "stays", "thins or decomposes"], "optB88-vdW": ["stays", "stays", "thins or decomposes"], "HSE06-D3(BJ)": ["stays", "stays", "thins or decomposes"], "ωB97M-V": ["stays", "stays", "stays"]}}, "log10_of_the_precursor's_uptake_on_W(110)_over_that_on_HfO₂": {"without the inhibitor": {"r²SCAN+rVV10": [0.0, 0.0, 0.0], "rev-vdW-DF2": [0.0, 0.0, 0.1], "optB88-vdW": [0.0, 0.0, 0.0], "spread": [0.0, 0.0, 0.1]}}, "at_250_C": {"the inhibitor": "By r²SCAN+rVV10, on W(110) the inhibitor thins or decomposes, and on HfO₂ it stays. On W(110) heat breaks up a better-held molecule of the layer in very roughly 10^-11 s (C₅H₁₄NSi* → CH₂* + C₄H₁₂NSi*, -0.3 eV), though its fragments may rejoin. What that leaves can differ from the calculated gap. On W(110) H₂O removes a better-held molecule of the layer in about 10^1 s (C₅H₁₄NSi* + H₂O → SiMe₃(NMe₂) + OH*, +0.4 eV), which may only thin it, as it's crowded. What that leaves can differ from the calculated gap. On HfO₂ heat removes a better-held molecule of the layer in about 10^3 s (C₃H₉OSi* + H* → C₃H₁₀OSi, +2.3 eV). What that leaves can differ from the calculated gap. On HfO₂ H₂O removes a better-held molecule of the layer in about 10^-1 s (C₃H₉OSi* + H₂O → C₃H₁₀OSi + OH*, +0.5 eV). What that leaves can differ from the calculated gap. On HfO₂ one more molecule would still lower the free energy, by about 0.8 eV, so a real layer is probably denser, and may block better.", "without the inhibitor": "By r²SCAN+rVV10, on W(110) the precursor binds by 4.3 eV and stays, and is assumed to be taken up at every collision, which is an upper limit, as any barrier on its way in is left out. On W(110) its bound state already has a bond far longer than in the gas, and so is partly reacted. On HfO₂ the precursor is taken up by reacting (O–H* + ZrCp(NMe₂)₃ → O–Zr(C₅H₅)(NMe₂)₂* + HNMe₂), at about 10^4 s⁻¹. On HfO₂ DFT didn't search for a barrier on the way to that path's start, so the rate may be too high. Its calculated uptake is within tenfold on the two by all 3 methods. It's over 1 s⁻¹ on both by all 3 methods."}}, "run_times": {"about": "Measured hours of all the calculations that this pair draws on, most of which other records share. A card is a GPU.", "programs": ["dft", "dft", "PET-MAD-S 1.6.0", "simple-dftd3 1.7"], "r²SCAN+rVV10": {"core_hours": 2249.42}, "rev-vdW-DF2": {"core_hours": 145.1}, "optB88-vdW": {"core_hours": 172.83}, "HSE06-D3(BJ)": {"core_hours": 89.13, "card_hours": 0.21}, "ωB97M-V": {"core_hours": 278.74, "card_hours": 0.48}, "searches, and other runs": {"core_hours": 799.0, "card_hours": 0.39}}}